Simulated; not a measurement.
{"formula": "RbYSnTe3", "space_group": "P2_1/m", "property": "electric field gradients and quadrupole couplings", "method": {"name": "r²SCAN+rVV10", "program": "dft", "known_error": "In our tests on 74 crystals, 83 quadrupole couplings of various elements lay typically 10% from the measured ones, and within 25% four times in five, though small ones can be far off."}, "notes": ["The gradients are for atoms at rest. Vzz is the tensor's principal value of largest size. A coupling is the size of eQVzz/h, for the isotope's tabulated quadrupole moment Q (Stone, IAEA, INDC(NDS)-0833, 2021). A site's number counts its element's sites in the structure's order.", "Spin–orbit coupling is left out, which can move the gradients at and beside Sn and Te. In our tests it moved some heavy elements' by next to nothing, and Bi's in Bi₂Se₃ by over half.", "The remaining notes are on the crystal's structure and ground state.", "Without spin–orbit coupling, a narrow gap in r²SCAN+rVV10 of a compound of Sb, Te, Hg or Tl can be too wide as well as too narrow."], "caution": "Some of these results are doubtful; see the notes after them.", "structure": {"cell": {"a": 9.386, "b": 4.402, "c": 11.721, "beta": 109.17}, "sites": [["Rb", "2e", 0.2222, 0.25, 0.2708], ["Y", "2e", 0.6325, 0.25, 0.1568], ["Sn", "2e", 0.1287, 0.25, 0.5531], ["Te", "2e", 0.1188, 0.25, 0.7925], ["Te", "2e", 0.6065, 0.25, 0.8911], ["Te", "2e", 0.6519, 0.25, 0.4289]], "relaxed_in": "r²SCAN+rVV10", "starting_structure": "a calculated one from the Alexandria database"}, "values": {"sites": {"Rb": {"Vzz_1e21_V_per_m2": -2.32, "asymmetry": 0.46, "Vzz_axis": "at 45° to its shortest bond (to Te)", "isotope": "87Rb", "quadrupole_coupling_size_MHz": 7.49, "highest_NQR_line_MHz": 3.88}, "Y": {"Vzz_1e21_V_per_m2": -0.94, "asymmetry": 0.89}, "Sn": {"Vzz_1e21_V_per_m2": -8.66, "asymmetry": 0.42}, "Te1": {"Vzz_1e21_V_per_m2": 35.9, "asymmetry": 0.01}, "Te2": {"Vzz_1e21_V_per_m2": 1.24, "asymmetry": 0.33}, "Te3": {"Vzz_1e21_V_per_m2": -26.6, "asymmetry": 0.58}}}, "ground_state": {"method": "r²SCAN+rVV10", "program": "dft", "energy_above_hull_meV_per_atom": 24, "magnetic_order": "none"}, "notes_on_the_results": {"notes": ["Where the asymmetry is near 1, Vzz's sign and axis say little."]}, "run_times": {"this_property": ["r²SCAN+rVV10 single point with electric field gradients (12 atoms, 84 k-points): 9 s on 16 vCPUs (AMD EPYC)."]}}